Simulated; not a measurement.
{"material": "amorphous Ge₅₀Ti₂₆Zr₂₄ oxide", "family": "optical oxide films and glasses", "design": {"base": "Ge", "second": "Ti", "second_percent": 26, "third": "Zr", "third_percent": 24, "fourth": null, "fourth_percent": 0}, "nominal_atomic_percent": {"Ge": 16.67, "O": 66.67, "Ti": 8.67, "Zr": 8.0}, "method": "One cell of this glass, which learned potentials quenched from the melt and DFT then relaxed. One cell's values scatter about the glass's. Springs kept the hot anions from pairing. So fast a quench leaves more disorder than a real glass has, and the composition may really crystallise or unmix. VASP then calculated the cells in r²SCAN+rVV10 at one k-point, without spin. A cell counts as relaxed if no force is over 0.15 eV/Å. A learned potential proposes how the ions follow a strain or a field, and directions in which it slides are pinned. That can leave one cell's modulus a fifth too high. The moduli are Voigt's averages, an upper bound. Neighbours are counted within 1.32 times the cation's usual distance to its three nearest anions, and their means are over the cations. The mean bond length averages each kind of bond's median. The formation energy is from the elements' crystals and molecules, whose runs had their own cutoff and k-meshes, with no correction. The electrons' responses are plain r²SCAN's. The spectrum is of independent electrons on a finer mesh, with the empty bands raised by HSE06's shift. Tauc's line is fitted where α is 30,000 to 200,000 per cm, and no gap is given where it ends well below the cells' lowest transitions. The index is at 633 nm, from ε∞ in a finite field, with that spectrum's dispersion.", "check_against_measurements": {"summary": "Against measurements on dense films and bulk glasses of oxides and oxynitrides, this method's mean error, and its root-mean-square error in a change, were: density 1% low and 5% (45 cases); Young's modulus 18% low and 21% (29 cases); index 1% high and 3% (34 cases); dielectric constant κ 3% low and 37% (76 cases); Tauc gap 13% low and 23% (31 cases, and 1 with no value). Over amorphous materials of all sorts, they were 1% high and 2% for 50 bond lengths, and 1% high and 13% for 53 coordination numbers. No formation energy or thermal conductivity was compared.", "properties": {"density": {"bar": "met", "least_change_taken_as_resolved": "12%"}, "Young's modulus": {"bar": "missed, with an error in a change of 21% (23% among films), against a bar of 11% and 64% for predicting no change", "least_change_taken_as_resolved": "26%"}, "refractive index": {"bar": "missed, with an error in a change of 4.1% among films, against a bar of 3.5% and 19% for predicting no change", "least_change_taken_as_resolved": "7%"}, "dielectric constant κ": {"bar": "missed, with an error in a change of 37% (45% among films), against a bar of 15% and 90% for predicting no change", "least_change_taken_as_resolved": "57%"}, "Tauc gap": {"bar": "missed, with an error in a change of 23%, against a bar of 9% and 39% for predicting no change", "least_change_taken_as_resolved": "26%"}, "mean bond length": {"bar": "missed, with an error in a change of 2.7% among films, against a bar of 2% and 22% for predicting no change", "least_change_taken_as_resolved": "4%"}, "mean coordination number": {"bar": "missed, with an error in a change of 13% (15% among films), against a bar of 10% and 69% for predicting no change", "least_change_taken_as_resolved": "17%"}}}, "atoms_in_the_cell": {"Ge": 17, "O": 66, "Ti": 8, "Zr": 8}, "density_g_per_cm3": 4.466, "youngs_modulus_gpa": 86.532, "mean_coordination": 5.121, "mean_bond_length_angstrom": 1.925, "formation_energy_ev_per_atom": -2.543, "static_dielectric_constant": 14.383, "refractive_index": 1.991, "tauc_gap_ev": 4.525, "bulk_modulus_gpa": 56.344, "shear_modulus_gpa": 34.779, "electronic_dielectric_constant": 3.826, "hse06_gap_between_levels_at_gamma_ev": 4.606, "failures": [], "structure_from_the_learned_potential": {"cubic_cell_side_angstrom": 10.869, "positions_angstrom": {"Ge": [[4.488, 8.539, 0.408], [6.864, 0.826, 8.348], [2.341, 3.267, 0.642], [3.351, 3.412, 5.012], [2.785, 7.802, 5.001], [8.595, 5.081, 7.599], [10.258, 3.252, 5.48], [0.167, 4.515, 9.641], [6.087, 5.365, 9.284], [7.713, 6.752, 4.959], [7.413, 5.344, 1.563], [2.735, 0.12, 1.001], [6.173, 4.199, 4.28], [10.4, 10.189, 1.354], [1.072, 10.512, 9.176], [7.333, 8.321, 1.226], [5.48, 8.779, 4.237]], "O": [[8.341, 6.545, 6.623], [2.989, 1.798, 1.376], [0.665, 4.283, 7.911], [6.669, 8.999, 2.946], [5.087, 10.259, 5.001], [9.929, 3.237, 10.052], [8.638, 4.195, 1.836], [1.399, 10.087, 1.765], [4.628, 4.576, 8.843], [8.28, 7.8, 10.574], [8.987, 8.488, 8.349], [10.722, 10.022, 6.378], [5.415, 7.243, 1.244], [6.575, 1.493, 6.689], [6.475, 9.973, 8.241], [7.966, 10.173, 5.355], [3.937, 8.474, 9.599], [2.42, 0.108, 10.19], [1.848, 5.898, 2.793], [6.279, 7.044, 8.737], [2.254, 10.166, 7.774], [1.404, 8.393, 4.127], [9.045, 3.74, 6.627], [3.545, 4.494, 0.937], [2.662, 6.139, 5.381], [8.95, 7.935, 4.529], [0.487, 5.973, 10.563], [2.829, 3.954, 6.617], [10.247, 10.23, 3.368], [7.821, 0.599, 3.26], [0.72, 2.187, 6.129], [3.011, 7.548, 1.107], [7.154, 4.389, 8.267], [8.601, 9.617, 1.597], [0.294, 7.052, 6.687], [5.977, 4.981, 2.527], [3.213, 1.716, 7.763], [0.978, 8.654, 9.165], [0.354, 4.757, 5.155], [5.677, 1.873, 9.02], [4.243, 1.994, 5.495], [6.177, 7.51, 5.237], [10.181, 1.124, 1.381], [5.758, 4.172, 5.995], [4.313, 4.467, 3.959], [4.044, 7.842, 3.694], [7.709, 5.172, 4.336], [10.684, 8.264, 1.062], [2.214, 0.143, 4.925], [8.52, 0.927, 8.808], [0.875, 3.692, 1.506], [1.774, 3.39, 9.842], [7.983, 1.84, 0.443], [10.245, 3.013, 3.664], [7.005, 2.681, 3.92], [2.12, 3.092, 3.817], [2.428, 6.562, 8.047], [7.992, 6.905, 2.093], [9.286, 1.555, 5.402], [4.143, 10.019, 1.345], [0.493, 1.239, 8.633], [9.601, 5.708, 8.898], [10.413, 10.421, 10.353], [6.278, 9.144, 10.842], [6.793, 5.165, 10.832], [3.443, 8.642, 6.388]], "Ti": [[0.895, 4.24, 3.249], [7.189, 8.533, 9.127], [2.738, 8.306, 8.269], [9.423, 1.507, 10.3], [1.522, 5.629, 6.722], [7.549, 1.137, 5.132], [8.409, 9.763, 3.597], [1.602, 2.516, 7.882]], "Zr": [[3.567, 0.092, 6.258], [8.629, 2.268, 2.279], [10.226, 7.566, 9.951], [4.036, 5.862, 2.195], [1.4, 7.817, 2.193], [0.263, 0.369, 4.988], [4.986, 3.077, 7.496], [9.75, 8.328, 6.481]]}}, "structure_relaxed_by_dft": {"cubic_cell_side_angstrom": 10.816, "positions_angstrom": {"Ge": [[4.489, 8.524, 0.393], [6.776, 0.826, 8.363], [2.34, 3.258, 0.647], [3.324, 3.432, 4.995], [2.758, 7.758, 4.949], [8.523, 5.088, 7.58], [10.133, 3.214, 5.47], [0.154, 4.515, 9.615], [6.02, 5.343, 9.29], [7.762, 6.669, 4.898], [7.449, 5.306, 1.57], [2.731, 0.128, 1.003], [6.176, 4.164, 4.284], [10.355, 10.135, 1.326], [1.075, 10.483, 9.108], [7.281, 8.266, 1.216], [5.486, 8.711, 4.227]], "O": [[8.308, 6.552, 6.6], [2.983, 1.804, 1.406], [0.634, 4.294, 7.869], [6.653, 8.953, 2.919], [5.158, 10.215, 4.998], [9.855, 3.23, 10.001], [8.68, 4.156, 1.857], [1.397, 10.015, 1.729], [4.55, 4.574, 8.83], [8.208, 7.747, 10.508], [8.912, 8.504, 8.299], [10.725, 10.052, 6.266], [5.459, 7.228, 1.221], [6.472, 1.459, 6.689], [6.339, 9.934, 8.201], [7.985, 10.013, 5.375], [3.908, 8.452, 9.541], [2.407, 0.159, 10.137], [1.856, 5.826, 2.773], [6.206, 7.013, 8.727], [2.277, 10.129, 7.714], [1.396, 8.346, 4.045], [8.985, 3.698, 6.682], [3.569, 4.469, 0.931], [2.606, 6.092, 5.331], [8.991, 7.858, 4.454], [0.484, 5.978, 10.542], [2.777, 3.956, 6.596], [10.216, 10.174, 3.318], [7.79, 0.545, 3.305], [0.705, 2.204, 6.097], [3.045, 7.495, 1.1], [7.09, 4.383, 8.261], [8.557, 9.578, 1.579], [0.265, 7.093, 6.614], [6.015, 5.005, 2.573], [3.199, 1.723, 7.731], [0.973, 8.627, 9.078], [0.232, 4.737, 5.071], [5.632, 1.918, 9.046], [4.225, 2.013, 5.468], [6.196, 7.393, 5.149], [10.139, 1.132, 1.347], [5.731, 4.191, 5.989], [4.308, 4.441, 3.921], [4.046, 7.786, 3.668], [7.784, 5.051, 4.367], [10.612, 8.224, 1.024], [2.248, 0.15, 4.875], [8.451, 0.865, 8.771], [0.842, 3.659, 1.487], [1.764, 3.404, 9.793], [7.917, 1.811, 0.453], [10.229, 2.788, 3.676], [6.96, 2.619, 3.916], [2.087, 3.085, 3.804], [2.374, 6.531, 8.0], [8.015, 6.87, 2.097], [9.173, 1.511, 5.475], [4.142, 9.984, 1.36], [0.477, 1.254, 8.564], [9.542, 5.708, 8.878], [10.356, 10.369, 10.276], [6.251, 9.156, 10.776], [6.741, 5.079, 0.01], [3.454, 8.588, 6.327]], "Ti": [[0.855, 4.213, 3.227], [7.117, 8.513, 9.069], [2.733, 8.272, 8.2], [9.36, 1.498, 10.248], [1.438, 5.651, 6.679], [7.478, 1.039, 5.156], [8.414, 9.654, 3.563], [1.591, 2.539, 7.841]], "Zr": [[3.601, 0.107, 6.223], [8.569, 2.215, 2.295], [10.155, 7.563, 9.879], [4.066, 5.83, 2.196], [1.385, 7.728, 2.129], [0.315, 0.47, 4.867], [4.948, 3.091, 7.49], [9.661, 8.423, 6.422]]}}, "run_times": ["melt and quench on the learned potential PET-MAD-S 1.6 (with VASP's single points, to correct its pressure), 6 runs (99 to 102 atoms): 8,403 to 11,179 s each on 4 vCPUs (AMD EPYC).", "r²SCAN+rVV10 relaxation in VASP, 6 runs (99 to 102 atoms): 1,103 to 3,698 s each on 16 vCPUs (AMD EPYC, Intel Xeon).", "r²SCAN response to a field in VASP, 4 runs (99 to 102 atoms): 1,884 to 4,055 s each on 16 vCPUs (AMD EPYC, Intel Xeon).", "r²SCAN+rVV10 force constants in VASP, 4 runs (99 to 102 atoms): 1,191 to 3,070 s each on 16 vCPUs (AMD EPYC).", "r²SCAN+rVV10 elastic constants in VASP, 6 runs (99 to 102 atoms): 2,090 to 5,204 s each on 16 vCPUs (AMD EPYC, Intel Xeon).", "HSE06 levels in VASP, 4 runs (99 to 102 atoms): 200 to 541 s each on 16 vCPUs (AMD EPYC, Intel Xeon).", "r²SCAN optical spectrum in VASP, 4 runs (99 to 102 atoms): 843 to 1,337 s each on 16 vCPUs (AMD EPYC, Intel Xeon)."]}